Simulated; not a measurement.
{"material": "amorphous SiO₂/largely crystalline HfO₂ with an oxide layer of 75% Al and 25% Ba", "family": "dipole layers between amorphous silica and largely crystalline hafnia", "design": {"dopant": "Ba", "codopant": "Al", "share": 75}, "added_cations_1e14_per_cm2": {"Al": 5.44, "Ba": 1.81}, "method": "Learned potentials made this structure. NEP89 quenched the two films, and PET-MAD relaxed them, and then, with every mass set to 25 u, melted the middle of the stack at 5000 K, held it at 3200 K for 4.5 ps, cooled it to 1400 K in 9 ps and then to 100 K, and relaxed it. r²SCAN at 500 eV (PAW, Γ point, dipole correction) then relaxed it for up to 12 steps, towards 0.12 eV/Å. Atoms tagged 0 stayed where the potentials put them, and those tagged 2 moved as one body. The undoped stacks' and crystalline oxides' values were calculated beforehand in the DFT code, with the same PAW files. A threshold shift is the vacuum step of a blank, which is the same stack with a layer of HfO₂, less this stack's.", "check_against_measurements": "This method missed its check: for six elements, differences between mean shifts were 0.32 V off, where 0.25 was allowed and predicting no change gives 0.44. That supports a large change's direction, and not its size. The other quantities are unchecked. Measured with Al alone, in other stacks: +40 mV for each 10¹⁴/cm² (Suarez-Segovia et al., IEEE Electron Device Letters), and +0.12 V for 0.56 nm of its oxide (Zheng et al., IEEE Transactions on Electron Devices, 2022). No measured shift was compared for Ba.", "limits": "There is no silicon channel, gate metal or fixed charge, and the layer was put at the interface by hand. The potentials have no explicit long-range electrostatics. PET-MAD's energies favour large dipoles more than r²SCAN's do, so it probably exaggerates differences between layers. The slab's free faces can set its gap. The melt's height is fixed by an assumed volume for each oxide, which the added thickness mostly repeats.", "note": "This is one small glass. Its step scatters from glass to glass by 0.6 to 1.2 V, depending on the layer, so only the mean of many is a prediction. A state's shares are as the DFT code divides it among the atoms, and another division would give other shares.", "zero_of_the_shifts": "The blank only adds HfO₂ to HfO₂, which should shift nothing, yet its vacuum step lies 0.26 ± 0.05 V from that of the stack with no layer, for an unknown cause. So the zero of these shifts is unsure by about that much, and those from the blank were mostly more negative than the measured ones.", "threshold_shift_of_all_cells_V": {"mean": -0.43, "standard_error": 0.08, "cells": 127, "mean_from_the_stack_with_no_layer": -0.165}, "r2SCAN": {"vacuum_step_hafnia_less_silica_eV": -0.071, "slab_gap_eV": 3.982, "highest_filled_state_shares": {"Si": 0.0, "O": 0.95, "Hf": 0.04, "Ba": 0.0, "Al": 0.01}, "lowest_empty_state_shares": {"Si": 0.29, "O": 0.68, "Hf": 0.0, "Ba": 0.02, "Al": 0.01}, "threshold_shift_V": -1.761, "largest_force_left_eV_per_angstrom": 0.08, "dopants": {"Al": {"effective_coordination_number": 3.94, "oxygen_bond_angstrom": 1.768, "share_of_its_oxygens_on_Si": 0.55, "share_of_its_oxygens_on_Hf": 0.45}, "Ba": {"effective_coordination_number": 5.09, "oxygen_bond_angstrom": 2.739, "share_of_its_oxygens_on_Si": 0.75, "share_of_its_oxygens_on_Hf": 0.25}}, "Si_O_Si_bridges": 42, "oxygens_on_one_Si": 12, "O_O_bonds": 0}, "structure_from_the_learned_potentials": {"cell_angstrom": [10.5, 10.5, 29.0], "elements": "Si O O O O Si O Si O O O O O O O O Si O O O O Si Si O Si Si Si Si O O O O O O O O O Si O O O Si Si O O O Si O Si Si Si Si O O Si O O O O O O O Si Si O O Si Si O Si O O Hf O O O Hf O O Hf O Hf Hf Hf O O O Hf Hf Hf O O O O O O O O O O O Hf O Hf Hf O O O Hf Hf O Hf O Hf O O O O O Hf Hf O O O O O Hf O O O O Hf Hf O Hf O O O O O O O Hf Hf O Ba O Al Ba O O Al O Al Al O Al O O Al O O O", "tags": "1111100110011010000000000111011101111111110010011001101101101011000000012121111111212112121212121221222211211111112122222122211122122111222212221111111111111111111", "positions_angstrom": [[1.405, 9.04, 12.768], [5.772, 3.36, 10.921], [7.52, 7.713, 12.238], [1.645, 7.831, 11.684], [3.91, 10.422, 10.37], [8.188, 0.898, 6.871], [1.486, 5.811, 5.222], [4.079, 10.34, 11.992], [1.708, 5.389, 12.378], [5.612, 6.841, 7.218], [10.018, 4.666, 8.481], [8.38, 3.32, 10.151], [8.327, 5.853, 13.922], [2.063, 1.444, 7.842], [8.942, 9.288, 10.313], [3.98, 1.221, 5.893], [5.26, 0.381, 6.464], [0.76, 6.857, 7.537], [5.217, 0.581, 8.064], [10.128, 4.132, 5.975], [8.543, 2.496, 7.197], [6.962, 6.324, 8.017], [1.515, 7.2, 6.131], [6.756, 0.891, 6.059], [4.861, 9.972, 9.173], [0.938, 6.405, 11.366], [9.808, 2.554, 10.422], [5.377, 3.691, 15.154], [9.312, 0.175, 5.896], [2.592, 10.128, 12.607], [7.565, 5.105, 11.718], [3.258, 3.38, 11.964], [3.102, 7.544, 6.345], [10.446, 9.674, 12.479], [7.554, 10.195, 13.741], [5.019, 9.166, 12.541], [6.288, 9.448, 9.805], [1.704, 3.75, 12.372], [0.915, 10.413, 10.214], [10.446, 1.923, 9.077], [6.607, 5.344, 9.306], [8.396, 10.122, 15.127], [1.259, 4.335, 5.935], [4.125, 8.691, 8.479], [1.326, 5.885, 9.873], [7.865, 5.227, 7.151], [2.407, 1.551, 6.212], [9.85, 6.439, 11.7], [8.356, 6.368, 12.391], [0.943, 5.465, 8.358], [9.067, 4.085, 7.23], [7.766, 9.176, 9.192], [5.569, 5.32, 15.05], [0.387, 9.993, 7.761], [9.989, 10.264, 11.061], [6.254, 4.592, 18.104], [1.448, 0.438, 5.516], [9.366, 1.255, 11.337], [4.73, 1.271, 12.351], [7.754, 7.709, 8.45], [0.476, 3.311, 11.322], [8.077, 10.421, 8.216], [7.053, 4.274, 10.45], [4.806, 2.867, 12.173], [0.643, 8.482, 5.578], [5.111, 9.277, 6.139], [0.287, 9.986, 6.138], [4.492, 8.036, 7.023], [2.027, 2.975, 5.478], [0.948, 0.635, 8.762], [1.867, 4.512, 7.438], [1.344, 3.29, 13.858], [8.49, 9.723, 22.24], [6.633, 3.008, 15.94], [4.609, 9.716, 23.726], [6.47, 0.997, 18.23], [10.152, 0.934, 19.696], [8.76, 4.43, 18.17], [1.124, 10.277, 16.457], [2.137, 6.083, 17.876], [7.82, 6.384, 16.496], [4.804, 7.922, 19.663], [0.656, 0.962, 23.337], [2.656, 9.529, 17.767], [7.375, 0.974, 21.957], [8.86, 6.165, 20.119], [8.762, 8.072, 18.322], [5.907, 0.969, 23.35], [7.594, 6.209, 18.374], [3.247, 6.207, 22.246], [6.086, 6.35, 19.828], [1.8, 9.709, 23.764], [6.163, 7.923, 14.737], [4.61, 6.211, 23.727], [0.868, 2.497, 19.733], [1.802, 6.207, 23.764], [5.623, 3.337, 13.501], [7.055, 6.223, 23.778], [1.805, 2.708, 23.763], [1.027, 4.395, 18.215], [4.66, 4.467, 21.762], [0.658, 7.96, 23.341], [4.656, 0.964, 21.765], [0.657, 4.46, 23.34], [2.366, 2.828, 18.421], [3.545, 4.465, 18.143], [4.613, 2.719, 23.719], [3.547, 6.182, 20.183], [7.308, 2.901, 18.249], [10.195, 8.056, 19.665], [2.119, 5.35, 15.928], [4.882, 0.962, 19.624], [3.377, 1.012, 18.134], [10.112, 4.45, 19.617], [9.902, 0.974, 21.753], [3.53, 2.717, 20.128], [9.907, 7.968, 21.757], [4.66, 7.959, 21.768], [9.86, 9.723, 23.711], [5.906, 4.469, 23.352], [8.493, 6.223, 22.246], [1.299, 7.828, 17.035], [7.378, 7.971, 21.96], [7.056, 2.721, 23.772], [7.052, 9.721, 23.769], [8.768, 9.867, 20.124], [4.893, 4.6, 19.662], [7.238, 9.927, 16.306], [2.129, 0.96, 21.949], [9.861, 6.218, 23.719], [0.807, 6.462, 19.438], [8.491, 2.724, 22.241], [3.246, 9.71, 22.247], [3.527, 9.672, 19.921], [7.458, 9.716, 18.49], [3.485, 7.664, 18.16], [9.904, 4.471, 21.756], [2.133, 7.958, 21.956], [7.377, 4.476, 21.961], [2.129, 4.459, 21.951], [5.987, 2.796, 19.806], [9.863, 2.719, 23.713], [5.908, 7.967, 23.355], [3.245, 2.711, 22.242], [4.09, 9.343, 16.294], [8.349, 2.973, 13.868], [6.138, 8.176, 17.875], [0.061, 1.178, 16.482], [3.507, 6.892, 14.412], [1.419, 8.421, 14.242], [9.294, 1.014, 15.232], [7.028, 6.326, 15.038], [9.377, 1.118, 17.854], [5.763, 8.873, 16.254], [0.546, 8.74, 15.749], [9.397, 8.888, 15.299], [2.12, 3.643, 15.425], [0.8, 9.749, 19.244], [8.752, 2.669, 20.032], [6.601, 8.835, 13.19], [1.286, 2.47, 16.511], [6.042, 9.674, 19.919], [3.852, 3.273, 15.42]]}, "structure_after_r2SCAN": {"cell_angstrom": [10.5, 10.5, 29.0], "elements": "Si O O O O Si O Si O O O O O O O O Si O O O O Si Si O Si Si Si Si O O O O O O O O O Si O O O Si Si O O O Si O Si Si Si Si O O Si O O O O O O O Si Si O O Si Si O Si O O Hf O O O Hf O O Hf O Hf Hf Hf O O O Hf Hf Hf O O O O O O O O O O O Hf O Hf Hf O O O Hf Hf O Hf O Hf O O O O O Hf Hf O O O O O Hf O O O O Hf Hf O Hf O O O O O O O Hf Hf O Ba O Al Ba O O Al O Al Al O Al O O Al O O O", "tags": "1111100110011010000000000111011101111111110010011001101101101011000000012121111111212112121212121221222211211111112122222122211122122111222212221111111111111111111", "positions_angstrom": [[1.431, 9.013, 12.752], [5.782, 3.334, 10.885], [7.53, 7.689, 12.19], [1.648, 7.821, 11.645], [3.921, 10.428, 10.37], [8.188, 0.898, 6.871], [1.486, 5.811, 5.222], [4.102, 10.331, 11.997], [1.712, 5.367, 12.368], [5.612, 6.841, 7.218], [10.018, 4.666, 8.481], [8.391, 3.301, 10.126], [8.357, 5.837, 13.887], [2.063, 1.444, 7.842], [8.955, 9.285, 10.305], [3.98, 1.221, 5.893], [5.26, 0.381, 6.464], [0.76, 6.857, 7.537], [5.217, 0.581, 8.064], [10.128, 4.132, 5.975], [8.543, 2.496, 7.197], [6.962, 6.324, 8.017], [1.515, 7.2, 6.131], [6.756, 0.891, 6.059], [4.861, 9.972, 9.173], [0.952, 6.385, 11.358], [9.816, 2.541, 10.422], [5.438, 3.66, 15.127], [9.312, 0.175, 5.896], [2.609, 10.111, 12.59], [7.577, 5.087, 11.692], [3.279, 3.366, 11.93], [3.102, 7.544, 6.345], [10.472, 9.661, 12.476], [7.621, 10.155, 13.7], [5.054, 9.161, 12.528], [6.29, 9.447, 9.793], [1.73, 3.729, 12.361], [0.922, 10.411, 10.206], [10.446, 1.918, 9.065], [6.614, 5.334, 9.293], [8.47, 10.085, 15.083], [1.259, 4.335, 5.935], [4.125, 8.691, 8.479], [1.351, 5.867, 9.862], [7.865, 5.227, 7.151], [2.407, 1.551, 6.212], [9.86, 6.411, 11.66], [8.371, 6.347, 12.36], [0.943, 5.465, 8.358], [9.067, 4.085, 7.23], [7.772, 9.175, 9.197], [5.634, 5.292, 15.059], [0.387, 9.993, 7.761], [10.006, 10.252, 11.065], [6.362, 4.54, 18.084], [1.448, 0.438, 5.516], [9.377, 1.24, 11.331], [4.751, 1.262, 12.348], [7.754, 7.709, 8.45], [0.492, 3.293, 11.311], [8.077, 10.421, 8.216], [7.062, 4.253, 10.437], [4.828, 2.856, 12.156], [0.643, 8.482, 5.578], [5.111, 9.277, 6.139], [0.287, 9.986, 6.138], [4.492, 8.036, 7.023], [2.027, 2.975, 5.478], [0.948, 0.635, 8.762], [1.867, 4.512, 7.438], [1.394, 3.253, 13.844], [8.602, 9.689, 22.211], [6.703, 2.963, 15.876], [4.722, 9.682, 23.697], [6.547, 0.962, 18.198], [10.251, 0.892, 19.67], [8.87, 4.384, 18.123], [1.184, 10.221, 16.429], [2.225, 6.042, 17.87], [7.91, 6.365, 16.469], [4.897, 7.892, 19.631], [0.768, 0.927, 23.308], [2.737, 9.498, 17.74], [7.487, 0.94, 21.928], [8.96, 6.125, 20.08], [8.841, 8.039, 18.296], [6.019, 0.935, 23.322], [7.696, 6.156, 18.346], [3.36, 6.173, 22.217], [6.182, 6.324, 19.784], [1.913, 9.675, 23.736], [6.233, 7.9, 14.719], [4.722, 6.176, 23.699], [0.975, 2.435, 19.707], [1.914, 6.172, 23.736], [5.658, 3.349, 13.459], [7.167, 6.188, 23.75], [1.917, 2.674, 23.735], [1.13, 4.35, 18.21], [4.772, 4.432, 21.734], [0.77, 7.926, 23.313], [4.768, 0.93, 21.736], [0.769, 4.425, 23.312], [2.47, 2.786, 18.399], [3.649, 4.42, 18.108], [4.725, 2.684, 23.691], [3.644, 6.143, 20.137], [7.415, 2.848, 18.262], [10.274, 8.02, 19.638], [2.199, 5.289, 15.914], [4.978, 0.926, 19.599], [3.468, 0.968, 18.105], [10.205, 4.405, 19.587], [10.015, 0.939, 21.724], [3.64, 2.682, 20.091], [10.019, 7.934, 21.729], [4.772, 7.925, 21.739], [9.972, 9.689, 23.682], [6.019, 4.435, 23.324], [8.605, 6.188, 22.217], [1.383, 7.765, 16.985], [7.49, 7.937, 21.931], [7.168, 2.686, 23.744], [7.165, 9.686, 23.741], [8.866, 9.835, 20.09], [4.992, 4.562, 19.63], [7.32, 9.91, 16.268], [2.241, 0.925, 21.92], [9.973, 6.183, 23.69], [0.89, 6.434, 19.405], [8.603, 2.689, 22.213], [3.358, 9.676, 22.218], [3.625, 9.638, 19.886], [7.545, 9.685, 18.464], [3.563, 7.637, 18.131], [10.017, 4.437, 21.728], [2.246, 7.924, 21.927], [7.49, 4.442, 21.933], [2.242, 4.424, 21.922], [6.096, 2.754, 19.797], [9.975, 2.685, 23.684], [6.021, 7.932, 23.326], [3.358, 2.677, 22.214], [4.16, 9.311, 16.245], [8.412, 2.957, 13.87], [6.206, 8.172, 17.836], [0.14, 1.133, 16.449], [3.568, 6.904, 14.508], [1.459, 8.376, 14.212], [9.377, 0.97, 15.19], [7.087, 6.302, 15.032], [9.463, 1.083, 17.823], [5.838, 8.873, 16.226], [0.598, 8.683, 15.732], [9.458, 8.841, 15.256], [2.197, 3.592, 15.408], [0.89, 9.706, 19.201], [8.853, 2.632, 19.998], [6.637, 8.809, 13.172], [1.366, 2.42, 16.493], [6.146, 9.641, 19.903], [3.922, 3.211, 15.394]]}, "run_times": ["melt and quench of 2 cells with the learned potential PET-MAD, 64 runs (163 atoms): 2,420 to 5,878 s each on 4 vCPUs (AMD EPYC, Intel Xeon).", "r²SCAN relaxation, 127 runs (163 atoms): 106 to 1,000 s each on 16 vCPUs (AMD EPYC, Intel Xeon).", "HSE06 single point, 4 runs (163 atoms): 404 to 1,352 s each on 16 vCPUs (AMD EPYC, Intel Xeon)."]}